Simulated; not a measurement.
{"formula": "FeScF6", "space_group": "R-3", "property": "Bader charges", "method": {"name": "r²SCAN+U (U = 2.5 eV on Fe), with Bader's analysis of the density", "program": "our DFT code", "known_error": "In our tests on over 100 crystals, our DFT code's and VASP's mean charges of an element differed by 0.01 e in the median, and by about 0.3 e at most, in perchlorates, where our DFT code's match a calculation with all the electrons."}, "notes": ["A Bader charge is not an oxidation state: in a salt it's usually smaller, and in an alloy it also counts how the atoms share the space.", "Our own script averages the atoms' charges, and gives any maximum of the density on a bond between two like atoms of a non-metal or metalloid to those atoms.", "The remaining notes are on the crystal's structure and ground state.", "In our tests on five chlorides and bromides, the gap in r²SCAN with a U was up to 1.5 eV too narrow. We have tested no fluoride, whose gap may be several eV too narrow.", "r²SCAN+U can choose the wrong magnetic order, or give one to a crystal that really has none."], "structure": {"cell": {"a": 5.321, "c": 13.724}, "sites": [["Fe", "3a", 0, 0, 0], ["Sc", "3b", 0, 0, 0.5], ["F", "18f", 0.0076, 0.4121, 0.7483]], "relaxed_in": "r²SCAN+U (U = 2.5 eV on Fe)", "starting_structure": "a calculated one, made by putting other elements into a structure from the Materials Project or the Crystallography Open Database and relaxing it with the learned potential PET-OMat"}, "values": {"mean_charges_e": {"Fe": 2.19, "Sc": 2.29, "F": -0.75}, "mean_basin_volumes_Å3": {"Fe": 7.2, "Sc": 8.2, "F": 15.6}}, "ground_state": {"method": "r²SCAN+U", "program": "our DFT code", "energy_above_hull_meV_per_atom": 8, "magnetic_order": "antiferromagnetic"}, "notes_on_the_results": {"notes": ["The basins leave out 3% of the cell, where the density is under 0.001 electrons per bohr³."]}, "run_times": {"this_property": ["Our DFT code, r²SCAN+U single point with Bader charges (16 atoms, 196 k-points, spin-polarised): 13 s on 16 vCPUs (AMD EPYC)."]}}